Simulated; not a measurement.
{"material": "amorphous Nb₄₄Si₃₄Ti₂₂ oxide", "family": "optical oxide films and glasses", "design": {"base": "Nb", "second": "Ti", "second_percent": 22, "third": "Si", "third_percent": 34, "fourth": null, "fourth_percent": 0}, "nominal_atomic_percent": {"Nb": 13.66, "O": 68.94, "Si": 10.56, "Ti": 6.83}, "method": "One cell of this glass, which learned potentials quenched from the melt and DFT then relaxed. One cell's values scatter about the glass's. Springs kept the hot anions from pairing. So fast a quench leaves more disorder than a real glass has, and the composition may really crystallise or unmix. VASP then calculated the cells in r²SCAN+rVV10 at one k-point, without spin. A cell counts as relaxed if no force is over 0.15 eV/Å. A learned potential proposes how the ions follow a strain or a field, and directions in which it slides are pinned. That can leave one cell's modulus a fifth too high. The moduli are Voigt's averages, an upper bound. Neighbours are counted within 1.32 times the cation's usual distance to its three nearest anions, and their means are over the cations. The mean bond length averages each kind of bond's median. The formation energy is from the elements' crystals and molecules, whose runs had their own cutoff and k-meshes, with no correction. The electrons' responses are plain r²SCAN's. The spectrum is of independent electrons on a finer mesh, with the empty bands raised by HSE06's shift. Tauc's line is fitted where α is 30,000 to 200,000 per cm, and no gap is given where it ends well below the cells' lowest transitions. The index is at 633 nm, from ε∞ in a finite field, with that spectrum's dispersion.", "check_against_measurements": {"summary": "Against measurements on dense films and bulk glasses of oxides and oxynitrides, this method's mean error, and its root-mean-square error in a change, were: density 1% low and 5% (45 cases); Young's modulus 18% low and 21% (29 cases); index 1% high and 3% (34 cases); dielectric constant κ 3% low and 37% (76 cases); Tauc gap 13% low and 23% (31 cases, and 1 with no value). Over amorphous materials of all sorts, they were 1% high and 2% for 50 bond lengths, and 1% high and 13% for 53 coordination numbers. No formation energy or thermal conductivity was compared.", "properties": {"density": {"bar": "met", "least_change_taken_as_resolved": "12%"}, "Young's modulus": {"bar": "missed, with an error in a change of 21% (23% among films), against a bar of 11% and 64% for predicting no change", "least_change_taken_as_resolved": "26%"}, "refractive index": {"bar": "missed, with an error in a change of 4.1% among films, against a bar of 3.5% and 19% for predicting no change", "least_change_taken_as_resolved": "7%"}, "dielectric constant κ": {"bar": "missed, with an error in a change of 37% (45% among films), against a bar of 15% and 90% for predicting no change", "least_change_taken_as_resolved": "57%"}, "Tauc gap": {"bar": "missed, with an error in a change of 23%, against a bar of 9% and 39% for predicting no change", "least_change_taken_as_resolved": "26%"}, "mean bond length": {"bar": "missed, with an error in a change of 2.7% among films, against a bar of 2% and 22% for predicting no change", "least_change_taken_as_resolved": "4%"}, "mean coordination number": {"bar": "missed, with an error in a change of 13% (15% among films), against a bar of 10% and 69% for predicting no change", "least_change_taken_as_resolved": "17%"}}}, "atoms_in_the_cell": {"Nb": 14, "O": 71, "Si": 11, "Ti": 7}, "density_g_per_cm3": 3.465, "youngs_modulus_gpa": 67.921, "mean_coordination": 4.938, "mean_bond_length_angstrom": 1.837, "formation_energy_ev_per_atom": -2.957, "static_dielectric_constant": 14.497, "refractive_index": 1.959, "tauc_gap_ev": 4.294, "bulk_modulus_gpa": 47.256, "shear_modulus_gpa": 26.943, "electronic_dielectric_constant": 3.667, "hse06_gap_between_levels_at_gamma_ev": 4.21, "failures": [], "structure_from_the_learned_potential": {"cubic_cell_side_angstrom": 11.4, "positions_angstrom": {"Nb": [[1.01, 6.752, 3.11], [2.553, 6.632, 0.238], [2.424, 4.45, 5.705], [5.086, 1.877, 8.955], [1.296, 11.028, 7.712], [0.957, 9.997, 11.033], [8.487, 0.961, 8.42], [11.296, 9.422, 4.67], [9.559, 5.351, 1.34], [6.5, 10.166, 10.25], [4.288, 3.712, 0.837], [10.422, 3.422, 6.686], [0.827, 1.375, 4.661], [4.689, 7.447, 2.136]], "O": [[4.158, 0.511, 2.066], [6.61, 0.082, 2.534], [6.548, 4.727, 4.381], [5.654, 3.627, 2.111], [9.534, 8.924, 4.801], [7.051, 9.334, 5.25], [5.359, 10.693, 0.24], [1.415, 9.295, 9.069], [7.558, 0.47, 4.925], [0.179, 2.984, 8.256], [7.873, 11.327, 9.996], [7.574, 2.476, 3.326], [3.13, 2.445, 9.115], [0.456, 5.065, 6.357], [6.953, 2.125, 8.677], [7.72, 11.024, 7.301], [4.955, 9.335, 2.395], [10.652, 6.337, 2.619], [11.133, 11.277, 4.248], [5.071, 4.104, 8.663], [6.934, 5.343, 7.185], [0.431, 7.333, 5.009], [11.194, 2.923, 5.031], [8.941, 7.106, 0.821], [10.078, 6.994, 6.927], [9.756, 4.911, 10.883], [1.788, 5.316, 4.086], [0.567, 0.934, 6.569], [5.596, 6.531, 9.138], [1.171, 0.349, 9.576], [4.09, 5.592, 1.463], [1.28, 8.218, 0.211], [1.703, 11.117, 1.065], [0.659, 8.773, 3.124], [2.925, 11.285, 7.103], [5.242, 1.578, 4.338], [7.924, 8.495, 2.842], [0.499, 2.68, 11.197], [4.155, 5.05, 5.51], [2.631, 7.375, 2.307], [2.479, 2.623, 5.441], [2.584, 4.8, 7.559], [9.365, 2.6, 9.735], [7.994, 4.784, 2.133], [2.083, 6.666, 9.745], [6.164, 8.982, 8.796], [5.293, 10.963, 6.025], [5.399, 7.401, 6.649], [1.352, 7.307, 7.378], [3.661, 8.247, 8.383], [4.722, 1.945, 7.056], [1.302, 5.364, 1.36], [2.486, 0.455, 4.138], [9.464, 4.704, 8.123], [10.566, 3.81, 1.886], [0.921, 2.023, 2.787], [7.81, 6.928, 5.145], [3.145, 4.729, 10.859], [5.224, 0.109, 9.287], [9.173, 2.114, 6.94], [2.818, 2.724, 1.47], [6.374, 7.054, 1.395], [3.993, 7.762, 0.184], [5.083, 7.024, 3.917], [9.288, 4.594, 5.587], [10.254, 0.471, 8.764], [0.62, 9.71, 6.391], [10.67, 10.166, 11.187], [7.448, 4.676, 9.727], [5.073, 2.707, 10.906], [7.418, 9.106, 0.171]], "Si": [[6.309, 5.151, 8.681], [9.01, 4.203, 9.621], [6.895, 10.782, 5.918], [7.704, 7.99, 1.304], [0.196, 6.662, 6.487], [8.045, 8.382, 4.447], [5.305, 10.822, 1.839], [2.124, 7.863, 8.66], [6.714, 1.175, 3.748], [6.937, 3.937, 3.063], [5.199, 7.81, 8.19]], "Ti": [[4.164, 0.948, 5.702], [0.833, 3.451, 1.378], [11.28, 1.878, 9.623], [2.435, 0.868, 2.219], [5.7, 6.083, 5.352], [3.241, 4.181, 9.082], [8.649, 5.882, 6.545]]}}, "structure_relaxed_by_dft": {"cubic_cell_side_angstrom": 11.387, "positions_angstrom": {"Nb": [[1.001, 6.759, 3.117], [2.538, 6.628, 0.228], [2.424, 4.447, 5.709], [5.093, 1.872, 8.927], [1.254, 11.035, 7.713], [0.963, 9.987, 11.038], [8.49, 0.95, 8.401], [11.272, 9.415, 4.666], [9.557, 5.348, 1.334], [6.504, 10.159, 10.231], [4.29, 3.717, 0.835], [10.441, 3.402, 6.686], [0.836, 1.385, 4.674], [4.67, 7.447, 2.144]], "O": [[4.171, 0.546, 2.057], [6.613, 0.067, 2.527], [6.558, 4.697, 4.387], [5.655, 3.608, 2.104], [9.511, 8.905, 4.757], [7.023, 9.303, 5.25], [5.36, 10.694, 0.227], [1.41, 9.3, 9.075], [7.548, 0.449, 4.922], [0.194, 2.976, 8.274], [7.88, 11.325, 9.995], [7.577, 2.458, 3.311], [3.118, 2.422, 9.072], [0.465, 5.065, 6.376], [6.961, 2.126, 8.659], [7.729, 10.991, 7.289], [4.929, 9.335, 2.382], [10.634, 6.351, 2.618], [11.138, 11.262, 4.24], [5.06, 4.091, 8.637], [6.93, 5.317, 7.171], [0.418, 7.33, 5.008], [11.224, 2.965, 5.011], [8.92, 7.085, 0.813], [10.059, 6.986, 6.931], [9.765, 4.885, 10.867], [1.79, 5.323, 4.104], [0.523, 0.965, 6.556], [5.593, 6.516, 9.131], [1.178, 0.373, 9.58], [4.084, 5.582, 1.45], [1.26, 8.21, 0.251], [1.716, 11.118, 1.067], [0.69, 8.774, 3.126], [2.878, 11.299, 7.08], [5.242, 1.565, 4.333], [7.862, 8.457, 2.832], [0.505, 2.685, 11.2], [4.16, 5.036, 5.52], [2.652, 7.367, 2.325], [2.486, 2.608, 5.453], [2.582, 4.829, 7.564], [9.348, 2.577, 9.72], [7.992, 4.785, 2.133], [2.038, 6.679, 9.737], [6.158, 8.976, 8.777], [5.277, 10.946, 6.042], [5.395, 7.378, 6.647], [1.357, 7.328, 7.354], [3.655, 8.234, 8.38], [4.721, 1.954, 7.035], [1.29, 5.378, 1.376], [2.488, 0.463, 4.127], [9.471, 4.674, 8.103], [10.559, 3.813, 1.92], [0.918, 2.023, 2.776], [7.797, 6.897, 5.131], [3.108, 4.72, 10.841], [5.221, 0.103, 9.27], [9.174, 2.101, 6.909], [2.815, 2.746, 1.479], [6.33, 7.027, 1.35], [3.972, 7.751, 0.158], [5.113, 7.001, 3.906], [9.309, 4.585, 5.568], [10.264, 0.453, 8.738], [0.574, 9.723, 6.404], [10.665, 10.18, 11.194], [7.445, 4.665, 9.714], [5.05, 2.718, 10.862], [7.4, 9.083, 0.159]], "Si": [[6.3, 5.135, 8.667], [9.007, 4.184, 9.606], [6.878, 10.751, 5.917], [7.665, 7.958, 1.288], [0.193, 6.663, 6.489], [8.014, 8.356, 4.434], [5.298, 10.82, 1.827], [2.112, 7.869, 8.65], [6.717, 1.16, 3.74], [6.942, 3.921, 3.055], [5.194, 7.797, 8.185]], "Ti": [[4.152, 0.949, 5.69], [0.833, 3.455, 1.402], [11.273, 1.87, 9.64], [2.442, 0.886, 2.212], [5.706, 6.057, 5.35], [3.226, 4.156, 9.071], [8.649, 5.859, 6.526]]}}, "run_times": ["melt and quench on the learned potential PET-MAD-S 1.6 (with VASP's single points, to correct its pressure), 6 runs (100 to 103 atoms): 3,591 to 7,209 s each on 4 vCPUs (Intel Xeon).", "r²SCAN+rVV10 relaxation in VASP, 6 runs (100 to 103 atoms): 464 to 3,316 s each on 16 vCPUs (AMD EPYC, Intel Xeon).", "r²SCAN response to a field in VASP, 4 runs (100 to 103 atoms): 3,484 to 3,922 s each on 16 vCPUs (AMD EPYC, Intel Xeon).", "r²SCAN response to a field in VASP (again, by damped steps, as the Born charges had missed their sum rule), 2 runs (103 atoms): 3,639 to 8,833 s each on 16 vCPUs (AMD EPYC).", "r²SCAN+rVV10 force constants in VASP, 4 runs (100 to 103 atoms): 642 to 1,808 s each on 16 vCPUs (AMD EPYC).", "r²SCAN+rVV10 elastic constants in VASP, 6 runs (100 to 103 atoms): 952 to 2,631 s each on 16 vCPUs (AMD EPYC, Intel Xeon).", "HSE06 levels in VASP, 4 runs (100 to 103 atoms): 295 to 541 s each on 16 vCPUs (AMD EPYC).", "r²SCAN optical spectrum in VASP, 4 runs (100 to 103 atoms): 727 to 1,623 s each on 16 vCPUs (AMD EPYC, Intel Xeon)."]}